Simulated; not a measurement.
{"material": "amorphous Ca₀.₆Y₀.₄O₁.₂ on GaN", "family": "amorphous insulators on GaN and silicon carbide", "design": {"channel": "GaN", "host": "Ca", "guest": "Y", "share": 0.4, "nitrogen": 0}, "what": "one cell of amorphous Ca₀.₆Y₀.₄O₁.₂", "formula": "Ca30Y20O60", "method": "Quenched from the melt with the learned potential PET-MAD, which also gave the vibrations, and relaxed with its cell in r²SCAN (our DFT code). The gap with vibrations is from one snapshot, so its difference from the gap at rest is noisy. A gap is at Γ. It passes over one filled level for every 20 anions, and up to as many empty ones that are spread over fewer than ten atoms. The optical permittivity is from r²SCAN in VASP.", "check_against_measurements": {"summary": "Barriers for holes were compared with 18 photoemission values from three groups, mostly of simple oxides on GaN. A change of insulator within one group's values was 0.63 eV off, against 1.03 eV for predicting no change, but among the metal oxides alone it was hardly better than predicting no change. Barriers for electrons failed the same check (1.6 eV off, no better than no change), and oxynitrides, the interface's own dipole and the other properties are unchecked.", "properties": {"barrier for holes": {"bar": "missed, with an error in a change of 0.63 eV, where 0.5 was allowed and predicting no change gives 1.03", "least_change_taken_as_resolved": "0.65 eV"}}, "failed": {"barrier for electrons": "an error in a change of 1.63 eV, against a bar of 0.50 and 1.60 for predicting no change"}}, "known_limit": "Against 12 measured cases on GaN and SiC, ten of this method's conduction edges were within about 0.8 eV, as often high as low. MgO's was about 3 eV too low, and that of an oxide of Al and Ti 1.5 eV too high. So a change in the barrier for electrons between insulators was no better than predicting none.", "caveats": ["By our own rule, a cell is partly crystallised if its cations' strongest Bragg peak is over half a perfect crystal's. Glassy ones have 0.15 to 0.4 of it, and some lie between.", "The hybrid's gaps of these glasses can miss those of real films by about 2 eV either way. Silica's is 9.9 eV against a measured 8.9 (Afanas'ev and Stesmans, 2000), and MgO's barriers on GaN are 2.3 eV for holes and 0.1 for electrons, against a measured 1.2 and 2.8 (Supardan and colleagues, 2019)."], "quench_ps": 13.8, "partly_crystallised": false, "density_g_cm3": 3.677, "optical_permittivity_zz": 3.435, "gap_ev": {"r2scan": 3.547, "hse06": 4.496, "dielectric_dependent_pbe0": 5.583, "dielectric_dependent_pbe0_with_vibrations": 5.471}, "cations": {"Ca": {"anions_around": 5.2, "median_bond_angstrom": 2.334}, "Y": {"anions_around": 5.8, "median_bond_angstrom": 2.26}}, "largest_force_left_ev_angstrom": 0.047, "structure_from_learned_potential": {"lattice_angstrom": [[12.146, 0.0, 0.0], [0.0, 12.146, 0.0], [0.0, 0.0, 12.146]], "sites_fractional": [["O", 0.3847, 0.0038, 0.219], ["Y", 0.4766, 0.8932, 0.3236], ["O", 0.9397, 0.2973, 0.5215], ["O", 0.5844, 0.6673, 0.699], ["O", 0.8099, 0.4387, 0.6592], ["Y", 0.3727, 0.2212, 0.925], ["Ca", 0.7658, 0.6193, 0.7053], ["Y", 0.876, 0.1846, 0.9132], ["Ca", 0.7769, 0.6453, 0.3511], ["O", 0.7824, 0.5417, 0.8817], ["Ca", 0.0783, 0.6706, 0.7445], ["O", 0.309, 0.4062, 0.5613], ["O", 0.0003, 0.0938, 0.0011], ["O", 0.54, 0.2763, 0.9611], ["O", 0.441, 0.1242, 0.7692], ["Y", 0.5806, 0.8197, 0.8266], ["Ca", 0.1218, 0.1962, 0.8974], ["O", 0.9081, 0.9598, 0.5945], ["Y", 0.9198, 0.481, 0.5183], ["O", 0.505, 0.7309, 0.9825], ["Ca", 0.8279, 0.2541, 0.3824], ["Ca", 0.9672, 0.0897, 0.182], ["Ca", 0.6111, 0.7762, 0.5432], ["O", 0.7721, 0.3127, 0.8406], ["O", 0.2367, 0.8238, 0.9326], ["O", 0.6045, 0.9061, 0.1709], ["Y", 0.1234, 0.669, 0.0302], ["Ca", 0.3812, 0.359, 0.3756], ["O", 0.1249, 0.017, 0.8208], ["O", 0.7364, 0.1244, 0.0083], ["Y", 0.2788, 0.0891, 0.4575], ["Ca", 0.8663, 0.6931, 0.9432], ["O", 0.4139, 0.852, 0.7414], ["O", 0.9944, 0.2394, 0.7589], ["O", 0.3076, 0.0571, 0.977], ["Y", 0.6175, 0.7224, 0.1353], ["O", 0.8824, 0.7982, 0.3586], ["Ca", 0.4786, 0.0042, 0.6269], ["O", 0.0001, 0.8057, 0.0119], ["O", 0.126, 0.9886, 0.1728], ["Ca", 0.1246, 0.3174, 0.6501], ["O", 0.8184, 0.643, 0.5283], ["O", 0.6184, 0.7465, 0.3441], ["O", 0.2716, 0.5782, 0.9819], ["Y", 0.466, 0.625, 0.3504], ["Ca", 0.0898, 0.2867, 0.3897], ["Ca", 0.0714, 0.0467, 0.6475], ["Ca", 0.9459, 0.7843, 0.5347], ["O", 0.7283, 0.3737, 0.0985], ["O", 0.5829, 0.9608, 0.4639], ["O", 0.9604, 0.2579, 0.2554], ["Ca", 0.6469, 0.4296, 0.2616], ["O", 0.5624, 0.9718, 0.932], ["Ca", 0.4318, 0.9191, 0.056], ["Ca", 0.6209, 0.2191, 0.1179], ["O", 0.7449, 0.8295, 0.9101], ["O", 0.1276, 0.7354, 0.5652], ["Y", 0.2933, 0.8061, 0.5796], ["Y", 0.6685, 0.4128, 0.934], ["O", 0.4342, 0.712, 0.5058], ["O", 0.5225, 0.4024, 0.6901], ["Y", 0.8365, 0.2586, 0.668], ["Y", 0.7492, 0.032, 0.5637], ["Ca", 0.7419, 0.9167, 0.3142], ["Ca", 0.9259, 0.3938, 0.1317], ["O", 0.5241, 0.4907, 0.4537], ["O", 0.3145, 0.9056, 0.4196], ["O", 0.0442, 0.4936, 0.6724], ["O", 0.2567, 0.2191, 0.3303], ["O", 0.245, 0.2727, 0.0347], ["Y", 0.3013, 0.9783, 0.8101], ["O", 0.2987, 0.6359, 0.6907], ["Ca", 0.1599, 0.4269, 0.9899], ["Y", 0.9306, 0.447, 0.8247], ["O", 0.7637, 0.0817, 0.3854], ["O", 0.9091, 0.738, 0.7405], ["Y", 0.9448, 0.8006, 0.1919], ["O", 0.1443, 0.1716, 0.5354], ["O", 0.7945, 0.0971, 0.7594], ["O", 0.0716, 0.5122, 0.1255], ["Y", 0.1087, 0.9472, 0.9921], ["Ca", 0.8424, 0.9064, 0.7667], ["O", 0.557, 0.2757, 0.286], ["O", 0.2606, 0.2808, 0.789], ["Ca", 0.5817, 0.1503, 0.4121], ["O", 0.9852, 0.337, 0.9616], ["Ca", 0.6536, 0.4033, 0.5509], ["O", 0.5557, 0.5684, 0.1918], ["O", 0.0772, 0.4757, 0.4253], ["O", 0.7835, 0.445, 0.3866], ["O", 0.6965, 0.2147, 0.5559], ["O", 0.4285, 0.165, 0.5205], ["Ca", 0.3873, 0.5952, 0.1171], ["Ca", 0.2358, 0.863, 0.2541], ["Ca", 0.3505, 0.6962, 0.8617], ["Ca", 0.6198, 0.1299, 0.8473], ["O", 0.6569, 0.9125, 0.677], ["Ca", 0.1876, 0.5489, 0.5568], ["O", 0.2672, 0.9847, 0.6269], ["Y", 0.3964, 0.2809, 0.6609], ["O", 0.7977, 0.6969, 0.1459], ["O", 0.3288, 0.5233, 0.2884], ["Y", 0.4511, 0.5587, 0.6253], ["Y", 0.72, 0.9529, 0.0379], ["Ca", 0.2599, 0.1323, 0.1637], ["O", 0.8496, 0.9498, 0.1666], ["O", 0.1184, 0.7301, 0.2058], ["Ca", 0.1469, 0.5607, 0.2804], ["O", 0.0283, 0.5814, 0.9013], ["O", 0.4063, 0.7587, 0.2191]]}, "structure_after_r2scan": {"lattice_angstrom": [[12.027, -0.114, 0.068], [-0.114, 12.26, 0.079], [0.068, 0.079, 12.072]], "sites_fractional": [["O", 0.3798, 0.9999, 0.2158], ["Y", 0.4747, 0.8923, 0.3212], ["O", 0.9419, 0.2974, 0.5219], ["O", 0.5806, 0.6664, 0.6998], ["O", 0.8075, 0.4372, 0.658], ["Y", 0.3712, 0.223, 0.9243], ["Ca", 0.7636, 0.6173, 0.7029], ["Y", 0.8768, 0.1844, 0.9137], ["Ca", 0.7769, 0.6478, 0.3512], ["O", 0.7816, 0.5418, 0.8801], ["Ca", 0.0777, 0.6675, 0.7414], ["O", 0.3087, 0.4091, 0.5627], ["O", 0.9987, 0.092, 0.003], ["O", 0.5396, 0.275, 0.9628], ["O", 0.4395, 0.1258, 0.7691], ["Y", 0.5826, 0.8198, 0.8255], ["Ca", 0.1226, 0.1948, 0.8987], ["O", 0.9135, 0.9607, 0.5953], ["Y", 0.9203, 0.4809, 0.5161], ["O", 0.5054, 0.7293, 0.983], ["Ca", 0.8283, 0.2559, 0.3829], ["Ca", 0.9626, 0.0887, 0.1856], ["Ca", 0.6044, 0.7779, 0.5438], ["O", 0.7737, 0.3127, 0.8422], ["O", 0.2478, 0.8303, 0.9412], ["O", 0.6018, 0.9061, 0.1703], ["Y", 0.1227, 0.6681, 0.0315], ["Ca", 0.383, 0.3577, 0.3742], ["O", 0.1255, 0.0142, 0.8224], ["O", 0.7323, 0.1268, 0.01], ["Y", 0.279, 0.0881, 0.4568], ["Ca", 0.8657, 0.6934, 0.9426], ["O", 0.4156, 0.8542, 0.7379], ["O", 0.9954, 0.2324, 0.7581], ["O", 0.3, 0.0611, 0.9779], ["Y", 0.6213, 0.7252, 0.1342], ["O", 0.8812, 0.8034, 0.3597], ["Ca", 0.4785, 0.0073, 0.6254], ["O", 0.0027, 0.8043, 0.01], ["O", 0.1171, 0.9827, 0.1789], ["Ca", 0.1233, 0.3203, 0.6484], ["O", 0.8238, 0.6398, 0.5268], ["O", 0.6177, 0.748, 0.3445], ["O", 0.272, 0.5805, 0.9814], ["Y", 0.4652, 0.6243, 0.3498], ["Ca", 0.0929, 0.2872, 0.3888], ["Ca", 0.0724, 0.0533, 0.6517], ["Ca", 0.9464, 0.786, 0.5353], ["O", 0.729, 0.3737, 0.0977], ["O", 0.5811, 0.9607, 0.4634], ["O", 0.9627, 0.2572, 0.2552], ["Ca", 0.6497, 0.4329, 0.2592], ["O", 0.5587, 0.9698, 0.9279], ["Ca", 0.4249, 0.9127, 0.0539], ["Ca", 0.6201, 0.221, 0.1203], ["O", 0.7449, 0.83, 0.9135], ["O", 0.127, 0.7339, 0.5617], ["Y", 0.2925, 0.8068, 0.5811], ["Y", 0.6677, 0.4117, 0.9334], ["O", 0.4283, 0.7082, 0.505], ["O", 0.5197, 0.4012, 0.6906], ["Y", 0.8356, 0.2587, 0.6689], ["Y", 0.7545, 0.031, 0.5642], ["Ca", 0.7407, 0.9172, 0.3151], ["Ca", 0.927, 0.3917, 0.132], ["O", 0.525, 0.493, 0.4548], ["O", 0.314, 0.9055, 0.421], ["O", 0.0429, 0.4938, 0.672], ["O", 0.259, 0.2168, 0.3286], ["O", 0.2451, 0.2739, 0.0359], ["Y", 0.304, 0.9796, 0.8114], ["O", 0.2945, 0.637, 0.6932], ["Ca", 0.1624, 0.427, 0.9891], ["Y", 0.9296, 0.4477, 0.8254], ["O", 0.7686, 0.0813, 0.3845], ["O", 0.9076, 0.7383, 0.7402], ["Y", 0.947, 0.8058, 0.1921], ["O", 0.1513, 0.1763, 0.538], ["O", 0.7923, 0.0962, 0.7595], ["O", 0.0727, 0.5106, 0.125], ["Y", 0.1105, 0.9485, 0.9943], ["Ca", 0.8473, 0.9062, 0.7683], ["O", 0.5606, 0.2779, 0.2896], ["O", 0.2595, 0.2815, 0.7887], ["Ca", 0.5847, 0.1483, 0.4118], ["O", 0.9873, 0.3363, 0.9602], ["Ca", 0.6518, 0.4005, 0.5493], ["O", 0.5588, 0.5713, 0.1913], ["O", 0.081, 0.4736, 0.425], ["O", 0.7857, 0.4443, 0.3853], ["O", 0.6971, 0.2127, 0.5551], ["O", 0.4293, 0.1661, 0.5184], ["Ca", 0.3906, 0.5989, 0.1145], ["Ca", 0.2321, 0.8611, 0.258], ["Ca", 0.3514, 0.6988, 0.8607], ["Ca", 0.6183, 0.1319, 0.8487], ["O", 0.6643, 0.9067, 0.6743], ["Ca", 0.1886, 0.5509, 0.5541], ["O", 0.2682, 0.9856, 0.6274], ["Y", 0.3927, 0.2795, 0.6583], ["O", 0.8008, 0.6978, 0.148], ["O", 0.3305, 0.5197, 0.2861], ["Y", 0.4472, 0.5557, 0.626], ["Y", 0.7171, 0.9561, 0.0366], ["Ca", 0.2575, 0.1304, 0.1639], ["O", 0.8461, 0.9489, 0.1642], ["O", 0.1167, 0.7274, 0.207], ["Ca", 0.149, 0.5592, 0.2786], ["O", 0.0273, 0.5821, 0.9015], ["O", 0.403, 0.7573, 0.2207]]}, "run_times": ["r²SCAN and HSE06 on the channel's crystal in our DFT code (4 atoms): 11 s on 16 vCPUs (Intel Xeon).", "melt, quench and vibrations of the glass with PET-MAD, 6 runs (110 atoms): 2,236 to 2,325 s each on 4 vCPUs (AMD EPYC).", "r²SCAN relaxation of the glass in our DFT code, 6 runs (110 atoms): 191 to 569 s each on 16 vCPUs (Intel Xeon).", "levels of the glass in our DFT code, once with HSE06 and twice with dielectric-dependent PBE0, 6 runs (110 atoms): 421 to 804 s each on 16 vCPUs (Intel Xeon).", "melt and quench of the insulator on the channel with PET-MAD, 10 runs (287 atoms): 636 to 1,698 s each on 16 vCPUs (AMD EPYC, Intel Xeon).", "r²SCAN relaxation of the stack in our DFT code, 10 runs (377 atoms): 643 to 1,570 s each on 16 vCPUs (Intel Xeon)."]}